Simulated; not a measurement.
{"formula": "NaPb2CeTe4", "space_group": "P2/m", "property": "effective masses", "method": {"name": "r²SCAN+rVV10 without spin–orbit coupling or phonons, as the bare bands' conductivity masses, averaged over each edge's carriers at 300 K", "program": "The DFT code and BoltzTraP2 26.3.1"}, "notes": ["A carrier's mass is the harmonic mean over directions.", "The distance to the next band is the least at one k-point, among the states within 0.1 eV of the edge.", "A density-of-states mass is that of one band with both spins which would hold as many carriers.", "Spin–orbit coupling on its heavy atoms can change the masses markedly.", "The moments are held in their order, which a real crystal may have lost at 300 K. Another order, even of nearly the same energy, can halve or double a heavy mass.", "Values are capped at 50 mₑ. A heavier mass is only rough, and the interpolation's noise can make it far too light.", "Coordinates of k are in the reciprocal axes of the conventional cell.", "The remaining notes are on the crystal's structure and ground state.", "r²SCAN leaves the 4f electron of trivalent Ce at the Fermi level, which can make an insulator a metal. A partly filled 4f shell has several states in r²SCAN, and a calculation can end in one that is up to 0.1 eV per atom above the lowest.", "The ground state's two gaps alone don't show whether spin–orbit coupling has inverted the bands.", "With spin–orbit coupling a gap in r²SCAN+rVV10 is usually too narrow, unless the bands are inverted, so it needn't be nearer the real one than the gap without.", "r²SCAN+rVV10 can choose the wrong magnetic order, or give one to a crystal that really has none."], "caution": "Some of these results are doubtful; see the notes after them.", "values": {"electron_mass_mₑ": 5.9, "electron_masses_by_direction_mₑ": {"along b": 3.4, "at 6° from [101]": 6.9, "at 7° from [10−1]": 14}, "electron_density_of_states_mass_mₑ": 4.6, "effective_density_of_conduction_states_at_300_K_per_cm3": 2.5e+20, "conduction_bottom_at": "near k = (0.49, 0.19, −0.49)", "distance_to_the_next_conduction_band_of_its_spin_eV": 0.0, "distance_to_the_conduction_bottom_of_the_other_spin_eV": 0.52, "hole_mass_mₑ": "over 50", "hole_masses_by_direction_mₑ": {"along b": "over 50", "at 3° from the normal to the bc plane": "over 50", "at 3° from c": "over 50"}, "hole_density_of_states_mass_mₑ": 18, "effective_density_of_valence_states_at_300_K_per_cm3": 2e+21, "valence_top_at": "zone-boundary point k = (0, 0.5, 0.5)", "distance_to_the_next_valence_band_of_its_spin_eV": 0.19, "distance_to_the_valence_top_of_the_other_spin_eV": 0.16}, "structure": {"cell": {"a": 7.834, "b": 4.576, "c": 7.972, "beta": 108.85}, "sites": [["Na", "1a", 0, 0, 0], ["Pb", "1f", 0, 0.5, 0.5], ["Pb", "1g", 0.5, 0, 0.5], ["Ce", "1e", 0.5, 0.5, 0], ["Te", "2m", 0.2527, 0, 0.7559], ["Te", "2n", 0.2529, 0.5, 0.2456]], "relaxed_in": "r²SCAN+rVV10", "starting_structure": "a calculated one from the Alexandria database"}, "ground_state": {"method": "r²SCAN+rVV10", "program": "dft", "energy_above_hull_meV_per_atom": 33, "magnetic_order": "ferromagnetic", "kind_of_order_is_decided_in_this_method": false}, "notes_on_the_results": {"notes": ["Holes, whose edge lies at the zone-boundary point k = (0, 0.5, 0.5): 66 mₑ along b, 2400 at 3° from the normal to the bc plane and over 3300 at 3° from c, with a harmonic mean of 190. Their density-of-states mass, that of one band with both spins which would hold as many carriers as all their valleys do, is 18.4 mₑ. At the edge's own wavevector, the next band of its spin lies 0.84 eV lower. Among the states within 0.1 eV of the edge, that vertical distance falls to about 0.19 eV. The other spin's edge lies about 0.16 eV lower.", "HSE06 puts the conduction bottom at Γ, so the electrons' masses may differ from these.", "HSE06 puts the valence top at zone-boundary point k = (0, 0, 0.5), so the holes' masses may differ from these.", "The gap of these bands, 0.92 eV, is well under HSE06's, 1.60, so their edges may be other states than the real ones, or have other shapes.", "The conduction band may be cerium's 4f, which r²SCAN misplaces.", "The remaining notes are on the crystal's structure and ground state.", "The magnetic order is undecided, since the lowest states are too close to rank with confidence.", "The magnetic order is in doubt, since the runs that ranked the orders may have filled the orbitals differently.", "Beside the open 4f shell of trivalent Ce, the gap in r²SCAN+rVV10 usually opens at the 4f levels, and one of this size was typically a third of HSE06's in our tests."], "on_the_method": {"known_error": "We have no test on magnets or on bands as narrow as its electrons' and holes', whose masses depend strongly on the functional, and whose real carriers often hop as small polarons."}}, "run_times": {"this_property": ["r²SCAN+rVV10 single point with band energies, 7 runs (8 atoms, 128 k-points, spin-polarised): from 56 s (bands at 66 k-points) to 3.3 min (bands at 289 k-points) on 16 vCPUs, summing to 14 min.", "BoltzTraP2, band interpolation and Boltzmann transport (8 atoms, 7 bands, 576 irreducible k-points): 6 s on 4 vCPUs (Intel Xeon).", "Together these used 3.7 vCPU-hours."]}}